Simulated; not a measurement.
{"formula": "Rh2MnIn", "space_group": "P4/mmm", "property": "magnetocrystalline anisotropy and orbital moments", "method": {"name": "r²SCAN with spin–orbit coupling, in the projected form, by second variation, summed by tetrahedra", "program": "dft", "known_error": "On 20 ferromagnetic metals in our tests, given their measured structures and orders, it had the measured easy direction for 16 and the anisotropy constant within a factor of two for 10, but another order can reverse its sign. r²SCAN has no unique form for spins that can tilt. On 60 random magnets with small cells, in the DFT code but with smearing, older PAW data and coarser k-meshes, the spin–orbit part in its multicollinear form, which we trust less, differed from the projected form's by a median of 21%, and had the other sign for 6. In the projected form, second variation came within 10% of self-consistent runs for 56 of the 58 of those that had both."}, "notes": ["The anisotropy is for 0 K, and includes the dipolar energy. We haven't tested the orbital moments against measurements.", "The remaining notes are on the crystal's structure and ground state.", "r²SCAN can give a metal moments that are too large, or that the real one lacks, and can choose the wrong order."], "values": {"anisotropy_constant_MJ_per_m3": -0.3, "anisotropy_energy_meV_per_magnetic_atom": -0.12, "easy_plane_at_right_angles_to": "c", "direction_is_clear_of_the_k_point_error": true, "field_that_turns_it_out_of_the_plane_T": 0.86, "spin_magnetisation_T": 0.89, "orbital_moments_μB": {"spins along c": {"Rh": 0.0, "Mn": 0.018}, "spins along a": {"Rh": 0.006, "Mn": 0.018}}}, "structure": {"cell": {"a": 4.402, "c": 3.163}, "sites": [["Rh", "2e", 0, 0.5, 0.5], ["Mn", "1a", 0, 0, 0], ["In", "1c", 0.5, 0.5, 0]], "relaxed_in": "r²SCAN", "starting_structure": "a calculated one from the Open Quantum Materials Database"}, "ground_state": {"method": "r²SCAN", "program": "dft", "energy_above_hull_meV_per_atom": 24, "magnetic_order": "ferromagnetic"}, "notes_on_the_results": {"notes": ["Spin–orbit coupling is added to the collinear state by second variation. In r²SCAN the spin moments within atomic spheres are Rh 0.33, Mn 4.07, In −0.03 μB. The magnetic atoms are taken to be those of Mn.", "The spins lie in the plane at right angles to c. Along c they cost 0.117 meV per magnetic atom more, so K = −0.305 MJ/m³, to within about 0.035 from the k-points and how they are summed.", "In meV per magnetic atom, the energy along a less that along c is made of −0.167 from spin–orbit coupling in second variation with smearing, −0.008 from removing the smearing and +0.059 from the dipolar fields between the atoms (without a sample's shape). Half the change in each element's spin–orbit energy is Rh −0.186, Mn −0.019, In +0.042. That splits what two elements cause together equally between them, and would add up to the first part if second order were exact.", "Orbital moments are means over a site's atoms, projected on orthogonalised (Löwdin) atomic orbitals, in second variation, and positive where parallel to the atom's spin.", "As a magnet it has no easy axis, and so no magnetic hardness.", "The dipolar part is summed over the spin density of the run without spin–orbit coupling. It leaves out each atom's field on itself, taking an atom to be all the points that lie nearest to it. With touching spheres as the atoms, it would be +0.058 meV per magnetic atom, in place of +0.059.", "In its projected form, r²SCAN sees the spin density only along the direction that is being tested, so a tilt of the spins away from that direction has no exchange field.", "The finest k-mesh has 18,522 points. The directions' energies are summed on it by tetrahedra, which have no smearing but converge more slowly with the k-mesh. The density, the spin and orbital moments and the elements' shares have a Gaussian smearing of 0.1 eV. The PAW data and the cutoff, of 528 eV, are the defaults of the DFT code.", "The remaining notes are on the crystal's structure and ground state.", "The crystal lies 24 meV per atom above another structure of this formula, one from the Materials Project in space group Fm-3m."]}, "run_times": {"this_property": ["r²SCAN single point (4 atoms, 686 k-points, spin-polarised): 10 s on 4 vCPUs (Intel Xeon).", "NumPy and SciPy, dipolar sum over the spin density: 2 s on 4 vCPUs (Intel Xeon).", "r²SCAN single point with force-theorem magnetic anisotropy, continued from the converged state, 2 runs (4 atoms, 686 k-points, spin-polarised): 53 s (5,488-point k-mesh for the non-self-consistent bands) and 99 s (18,522-point k-mesh for the non-self-consistent bands) on 4 vCPUs (Intel Xeon).", "Together these used 11 vCPU-minutes."]}}